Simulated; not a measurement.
{"formula": "Y2ScN3", "space_group": "Immm", "property": "electronic permittivity and Born charges", "method": {"name": "HSE06 perturbation theory, with the ions held, on the structure from r²SCAN", "program": "dft", "known_error": "In our tests of HSE06 on 19 crystals without moments, the electronic permittivity was typically 2% from the measured one, and at worst 35% too low."}, "notes": ["Those differ slightly, which adds to the error of any difference between the runs, and can by itself fail a check.", "The indices and the reflectance, at normal incidence, hold well below the gap and above the vibrations, and the polarisability is by Clausius and Mossotti's relation. A single permittivity is a mean over directions, and the single index and the reflectance follow from the mean electronic permittivity. The principal indices are listed lowest first, and the birefringence is their spread.", "Tensors have x along a and y in the plane of a and b, and a Born tensor is that of the atom at its site's listed position, with a row for each direction of the field. An element's sites are numbered in the structure's order."], "caution": "Some of these results are doubtful; see the notes after them.", "structure": {"cell": {"a": 3.366, "b": 4.789, "c": 10.121}, "sites": [["Y", "4i", 0, 0, 0.3346], ["Sc", "2a", 0, 0, 0], ["N", "2d", 0.5, 0, 0.5], ["N", "4j", 0.5, 0, 0.1577]], "relaxed_in": "r²SCAN", "starting_structure": "a calculated one from the Alexandria database"}, "values": {"electronic_permittivity": 8.19, "refractive_index": 2.86, "principal_refractive_indices": [2.848, 2.866, 2.873], "birefringence": 0.026, "reflectance_below_the_gap": 0.233, "electronic_polarisability_Å3_per_formula_unit": 13.7, "electronic_permittivity_tensor": [[8.26, 0, 0], [0, 8.11, 0], [0, 0, 8.21]], "born_charges_e": [{"site": "Y", "mean": 4.18, "tensor": [[4.1, 0, 0], [0, 4.14, 0], [0, 0, 4.31]]}, {"site": "Sc", "mean": 3.88, "tensor": [[4.16, 0, 0], [0, 3.82, 0], [0, 0, 3.66]]}, {"site": "N1", "mean": -4.03, "tensor": [[-3.94, 0, 0], [0, -4.13, 0], [0, 0, -4.01]]}, {"site": "N2", "mean": -4.11, "tensor": [[-4.21, 0, 0], [0, -3.98, 0], [0, 0, -4.14]]}]}, "ground_state": {"method": "r²SCAN", "program": "dft", "energy_above_hull_meV_per_atom": 59, "magnetic_order": "none"}, "notes_on_the_results": {"notes": ["The field's first k-mesh was too coarse, so HSE06's response is from a finer one.", "Where the gap without exact exchange is narrow or closed, as it is here, HSE06's electronic permittivity can be far off.", "The structure's stability wasn't tested in HSE06. In r²SCAN a vibration at Γ is imaginary, at 50i cm⁻¹.", "The remaining notes are on the crystal's structure and ground state.", "In r²SCAN, a gap as narrow as this crystal's is often half the real one, or less."]}, "run_times": {"this_property": ["HSE06 single point (6 atoms, 120 k-points): 11 s on 16 vCPUs (AMD EPYC).", "HSE06 DFPT permittivity and Born charges with their ground state (6 atoms, 120 k-points): 82 min on 16 vCPUs (AMD EPYC).", "r²SCAN DFPT permittivity and Born charges with their ground state (6 atoms, 120 k-points): 82 s on 4 vCPUs (AMD EPYC).", "r²SCAN DFPT permittivity and Born charges with their ground state (6 atoms, 243 k-points, 1,944-point k-mesh for the density and further k-points of its own for the field's response): 29 s on 16 vCPUs (AMD EPYC).", "HSE06 DFPT permittivity and Born charges with their ground state (6 atoms, 384 k-points, further k-points of its own for the field's response): 1.7 min on 32 vCPUs (AMD EPYC).", "Together these used 23 vCPU-hours."]}}